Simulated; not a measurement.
{"formula": "La4IrZn3", "space_group": "P4/mmm", "property": "electric field gradients and quadrupole couplings", "method": {"name": "r²SCAN", "program": "our DFT code", "known_error": "In our tests on 74 crystals, none a known magnet or with a U, 83 quadrupole couplings lay typically 10% from the measured ones, but small ones can be far off, and in four salts with nearly degenerate d orbitals Fe's Mössbauer splittings were mostly 1.6 to 3 times too large."}, "notes": ["The gradients are for atoms at rest. Vzz is the tensor's principal value of largest size. A coupling is the size of eQVzz/h, for the isotope's tabulated quadrupole moment Q (Stone, IAEA, INDC(NDS)-0833, 2021). A site's number counts its element's sites in the structure's order. The gradients are calculated with harder PAW data than usual, which can change the gradients at elements other than Ir by about a tenth.", "Spin–orbit coupling is left out, which can move the gradients at and beside Ir. In our tests it moved some heavy elements' by next to nothing, and Bi's in Bi₂Se₃ by over half.", "The gradient at Ir is less sure than the known error says. In our repeats of gradients over 0.3 × 10²¹ V/m² that passed our other checks, our DFT code's and VASP's sizes differed by over a quarter at 17 of 48 sites of Ni and 12 of 44 of Ir, against 4% of all others.", "The gradients are those of the magnetic state, whose order, uneven filling of the orbitals or slight distortion can give a site a gradient or an asymmetry that the structure's symmetry forbids. Where it makes a site's atoms differ, the largest is given. An NQR line leaves out the hyperfine field of that order, which would split it."], "caution": "Some of these results are doubtful; see the notes after them.", "values": {"sites": {"La1": {"Vzz_1e21_V_per_m2": 2.19, "asymmetry": 0.0, "isotope": "139La", "quadrupole_coupling_size_MHz": 10.9, "highest_NQR_line_MHz": 2.34}, "La2": {"Vzz_1e21_V_per_m2": -0.86, "asymmetry": 0.0, "isotope": "139La", "quadrupole_coupling_size_MHz": 4.28, "highest_NQR_line_MHz": 0.917}, "Zn1": {"Vzz_1e21_V_per_m2": null}, "Zn2": {"Vzz_1e21_V_per_m2": 0.74, "asymmetry": 0.0, "isotope": "67Zn", "quadrupole_coupling_size_MHz": 2.17, "highest_NQR_line_MHz": 0.652}}}, "structure": {"cell": {"a": 3.709, "c": 14.947}, "sites": [["La", "2g", 0, 0, 0.1114], ["La", "2g", 0, 0, 0.3729], ["Ir", "1c", 0.5, 0.5, 0], ["Zn", "1d", 0.5, 0.5, 0.5], ["Zn", "2h", 0.5, 0.5, 0.249]], "relaxed_in": "r²SCAN", "starting_structure": "a guess, made by putting other elements into a known structure and scaling its cell"}, "ground_state": {"method": "r²SCAN", "program": "our DFT code", "energy_above_hull_meV_per_atom": 76, "magnetic_order": "ferromagnetic", "kind_of_order_is_decided_in_this_method": false}, "notes_on_the_results": {"notes": ["In 10²¹ V/m², Vzz comes out as −0.08 (asymmetry 0.00) at Zn1. That isn't given as a value, since it changes much with the k-points.", "By Löwdin's projections, Ir's d orbitals hold 8.15 electrons, and dxy + dx²−y² − (dxz + dyz)/2 − dz² is +0.04, with z along the axis of Vzz. These counts move charge from anions to cations, so they compare only between sites with like neighbours, and to about 0.03 electron. A positive imbalance makes Vzz more positive, but uneven p orbitals, which aren't counted, often outweigh it.", "At La1, La2 and Zn2, a coarser mesh of k-points may change the gradient by up to a quarter, or by 0.04 × 10²¹ V/m² where it is small.", "The remaining notes are on the crystal's structure and ground state.", "The magnetic order is undecided, since the lowest states are too close to rank with confidence. DFT often gives a metal weak moments that the real one lacks, so this one's may not be real."]}, "run_times": {"this_property": ["Our DFT code, r²SCAN single point with electric field gradients, 2 runs (8 atoms, spin-polarised, 800 eV cutoff): 1.9 min (864 k-points) and 3.3 min (1,936 k-points) on 16 vCPUs (AMD EPYC).", "Our DFT code, r²SCAN single point (8 atoms, 484 k-points, spin-polarised): 92 s on 4 vCPUs (AMD EPYC).", "Together these used 89 vCPU-minutes."]}}